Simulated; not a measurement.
{"formula": "Na6CdCl8", "space_group": "Fm-3m", "property": "point defect", "of": {"defect": "Cl vacancy", "site": ["Cl", "24e", 0.2361, 0, 0]}, "method": {"name": "HSE06 supercell at one k-point, with the atoms held where r²SCAN left them after a search in PBEsol, and corrected for its size", "program": "VASP 6.6.1, with our DFT code for the band gap and the permittivities, and pydefect 0.10.1 for the correction", "known_error": "Seven anion vacancies' levels were 0.5 eV from measured ones on average."}, "notes": ["Only the nearest neighbours are listed, so longer bonds may be left out.", "The remaining notes are on the crystal's structure and ground state.", "The gap of a halide in r²SCAN is typically 25 to 35% too narrow, by our tests."], "caution": "Some of these results are doubtful; see the notes after them.", "values": {"host_band_gap_eV": 5.6, "stable_charges": [1, -1], "further_charges_may_be_stable": true, "transition_levels": [{"charges": "+1/-1", "above_valence_band_eV": 4.14, "below_conduction_band_eV": 1.46}]}, "structure": {"cell": {"a": 11.217}, "sites": [["Na", "24d", 0, 0.25, 0.25], ["Cd", "4a", 0, 0, 0], ["Cl", "8c", 0.25, 0.25, 0.25], ["Cl", "24e", 0.2361, 0, 0]], "relaxed_in": "r²SCAN", "starting_structure": "a calculated one from the Materials Project"}, "ground_state": {"method": "r²SCAN", "program": "our DFT code", "energy_above_hull_meV_per_atom": 0, "magnetic_order": "none"}, "notes_on_the_results": {"notes": ["Charges from +1 to −1 were calculated, in a supercell of 60 atoms whose images lie 11.2 Å apart. There, at one mean-value k-point, away from Γ, VASP relaxed nine defect structures with PBEsol, and then, with r²SCAN, the best at each charge that the defect held. A relaxation stops, often at its first step in the second functional, once it is predicted to gain under 4 meV more in the first or 8 meV in the second, and that gain is counted. One that runs out of steps may have up to 50 meV left. The size correction (after Kumagai and Oba) uses a static permittivity of 5.4. Of two sites it is on the one that is lowest at a charge of +1, by 0.27 eV in PBEsol. Its other charges were started only there, and on another site its levels may differ.", "VASP then ran HSE06 on three of the defect's structures and on the perfect cell, with the atoms held. Those are the states that were stable in r²SCAN or might become so, and the hybrid hasn't tested any other charge. The valence-band top is the perfect cell's highest level, moved by r²SCAN's step from its k-point to the true top, and the gap of 5.6 eV is HSE06's by our DFT code.", "As the Fermi level rises through the gap, the defect's charge goes from +1 to −1. (+1/−1) lies 4.14 eV above the valence-band top and 1.46 eV below the conduction-band bottom. It takes more than one electron at once, but there the charge 0 lies 0.08 eV higher, so near that a negative U isn't shown.", "Counting from the valence-band top, the study from r²SCAN's energies, in the same gap, has (+1/−1) at 4.06 eV.", "At a charge of +1, its nearest Cd (at first 2.65 Å away) moves about 0.4 Å outwards, and its 4 nearest Na (at first 2.81 Å away) move about 0.15 Å outwards. At a charge of −1, one Cd atom nearby moves 1.3 Å towards the site, and then has 4 Cl at 3.14 Å and 4 Na at 3.22 Å.", "HSE06 often makes so wide a gap too narrow, by a few tenths of an eV or, in the widest, by over 2 eV, so levels may lie further from one edge or both than is given, and one just inside the true gap may be missed."]}, "run_times": {"this_property": ["Our DFT code, r²SCAN single point (15 atoms, 3×3×3 k-mesh): 8 s on 4 vCPUs (AMD EPYC).", "Our DFT code, HSE06 single point (15 atoms, 16 k-points): 18 s on 16 vCPUs (AMD EPYC).", "Our DFT code, r²SCAN single point with band energies (15 atoms, 4×4×4 k-mesh, bands at 4 k-points): 8 s on 4 vCPUs (AMD EPYC).", "Our DFT code, r²SCAN DFPT Γ-point phonons, permittivity and Born charges with their ground state (15 atoms, 3×3×3 k-mesh, further k-points of its own for the field's response): 25 s on 16 vCPUs (AMD EPYC).", "pydefect, finite-size charge corrections, 10 runs: 2 to 4 s each on 4 vCPUs, summing to 27 s.", "Its runs, timed or not, include those on the perfect crystal, and the semilocal search for the defect's structures."]}}